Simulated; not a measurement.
{"series": "Capture at the (+2/+1) level of defects on a site of Zn in zinc-blende ZnSe", "what_changes": "the atom that is put in", "about": "These values are gathered from the members' own records, and the series may have further members that aren't given here. A pair of members is compared in the methods that have both. The methods disagree on it if two put it in opposite orders, each by more than any stated margin, and it's otherwise too close to tell if one is within that margin. Signs are counted likewise. A percentage is null where the mean size is within the margin. Agreement between methods doesn't show that they're right.", "quantities": [{"quantity": "the level above the valence band, in eV", "methods_and_checks": ["DFT, in supercells of 120 to 224 sites, with the screened hybrid HSE06, r²SCAN with 1/ε∞ of exact exchange (DD-r²SCAN), the middle-range hybrid HISS and plain r²SCAN. Each has its own band edges and its own curves, along the line between the two charges' minima. A small v is a vacancy. HSE06's levels passed their lab check, missing 55 measured ones, mostly in Si, Ge and GaN, by 0.13 eV on average (10% of the gap), while HISS's and r²SCAN's failed it. HSE06's differences within a host missed by 0.14 eV, nearly their own mean size, its only three in oxides were about 0.4 eV too shallow, and no gate oxide or silicon nitride was checked."], "members": [{"member": "Ti_Zn", "DD-r²SCAN": 0.46, "HISS": 0.07}, {"member": "Ge_Zn", "HSE06": 1.13, "DD-r²SCAN": 1.24, "HISS": 1.42, "r²SCAN": 0.66}, {"member": "Se_Zn", "note": "Its own record has further notes. It's outside the gap in r²SCAN.", "HSE06": 0.22, "HISS": 0.29, "r²SCAN": -0.09}, {"member": "Sn_Zn", "HSE06": 1.22, "DD-r²SCAN": 1.35, "HISS": 1.53, "r²SCAN": 0.78}, {"member": "Pb_Zn", "HSE06": 0.44, "DD-r²SCAN": 0.52, "HISS": 0.66, "r²SCAN": 0.03}]}, {"quantity": "the mean of the two charges' relaxation energies, in eV", "methods_and_checks": ["DFT, in supercells of 120 to 224 sites, with the screened hybrid HSE06, r²SCAN with 1/ε∞ of exact exchange (DD-r²SCAN), the middle-range hybrid HISS and plain r²SCAN. Each has its own band edges and its own curves, along the line between the two charges' minima. A small v is a vacancy. These missed their lab check: 20 in HSE06, mostly in GaN, were too large by 0.17 eV on average (53% of their mean), as an offset and not a factor, though changes within a host were good to 28%."], "members": [{"member": "Ti_Zn", "HISS": 0.47}, {"member": "Ge_Zn", "DD-r²SCAN": 0.6, "HISS": 0.65, "r²SCAN": 0.52}, {"member": "Se_Zn", "note": "Its own record has further notes.", "HSE06": 0.83, "DD-r²SCAN": 0.84, "HISS": 0.9, "r²SCAN": 0.68}, {"member": "Sn_Zn", "HSE06": 0.52, "DD-r²SCAN": 0.55, "HISS": 0.59, "r²SCAN": 0.48}, {"member": "Pb_Zn", "HSE06": 0.39, "HISS": 0.46}]}, {"quantity": "the classical barrier to capturing an electron, in eV, where the level is in the gap and the curves give one under 2.5", "methods_and_checks": ["DFT, in supercells of 120 to 224 sites, with the screened hybrid HSE06, r²SCAN with 1/ε∞ of exact exchange (DD-r²SCAN), the middle-range hybrid HISS and plain r²SCAN. Each has its own band edges and its own curves, along the line between the two charges' minima. A small v is a vacancy. These missed their lab check: half of 16 in HSE06 were 0.12 to 2.3 eV where the measured activation energy is under 0.09, so a high one doesn't show that the real capture is slow."], "members": [{"member": "Ti_Zn", "note": "HSE06's rests on an extended curve."}, {"member": "Ge_Zn", "note": "HSE06's, DD-r²SCAN's, HISS's and r²SCAN's rest on an extended curve."}, {"member": "Se_Zn", "note": "Its own record has further notes. HSE06's, DD-r²SCAN's and HISS's rest on an extended curve."}, {"member": "Sn_Zn", "note": "HSE06's, DD-r²SCAN's, HISS's and r²SCAN's rest on an extended curve."}, {"member": "Pb_Zn", "note": "HSE06's, HISS's and r²SCAN's rest on an extended curve."}]}, {"quantity": "the classical barrier to capturing a hole, in eV, where the level is in the gap and the curves give one under 2.5", "methods_and_checks": ["DFT, in supercells of 120 to 224 sites, with the screened hybrid HSE06, r²SCAN with 1/ε∞ of exact exchange (DD-r²SCAN), the middle-range hybrid HISS and plain r²SCAN. Each has its own band edges and its own curves, along the line between the two charges' minima. A small v is a vacancy. These missed their lab check: half of 16 in HSE06 were 0.12 to 2.3 eV where the measured activation energy is under 0.09, so a high one doesn't show that the real capture is slow."], "members": [{"member": "Ti_Zn", "HSE06": 0.01, "DD-r²SCAN": 0.0, "HISS": 0.09, "r²SCAN": 0.0}, {"member": "Ge_Zn", "r²SCAN": 0.02}, {"member": "Se_Zn", "note": "Its own record has further notes.", "DD-r²SCAN": 0.09}, {"member": "Sn_Zn", "r²SCAN": 0.07}, {"member": "Pb_Zn", "HSE06": 0.0, "DD-r²SCAN": 0.02, "HISS": 0.04, "r²SCAN": 0.06}]}]}